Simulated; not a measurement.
{"formula": "KrF2", "space_group": "I4/mmm", "property": "effective masses", "method": {"name": "r²SCAN+rVV10 without spin–orbit coupling or phonons, as the bare bands' conductivity masses, averaged over each edge's carriers at 300 K", "program": "The DFT code and BoltzTraP2 26.3.1"}, "notes": ["A carrier's mass is the harmonic mean over directions.", "The distance to the next band is the least at one k-point, among the states within 0.1 eV of the edge.", "Coordinates of k are in the reciprocal axes of the conventional cell.", "The remaining notes are on the crystal's structure and ground state.", "In a crystal of molecules, the gap in r²SCAN+rVV10 was typically 35 to 45% narrower than by G₀W₀ in our tests."], "caution": "Some of these results are doubtful; see the notes after them.", "values": {"electron_mass_mₑ": 1.2, "electron_masses_by_direction_mₑ": {"in the ab plane": 3.6, "along c": 0.5}, "electron_density_of_states_mass_mₑ": 2.7, "effective_density_of_conduction_states_at_300_K_per_cm3": 1.1e+20, "conduction_bottom_at": "near k = (0, 0, 0.59)", "distance_to_the_next_conduction_band_eV": "over 5", "hole_mass_mₑ": 3.5, "hole_masses_by_direction_mₑ": {"in the ab plane": 4.7, "along c": 2.3}, "hole_density_of_states_mass_mₑ": 16, "effective_density_of_valence_states_at_300_K_per_cm3": 1.6e+21, "valence_top_at": "zone-boundary point k = (0, 0, 1)", "distance_to_the_next_valence_band_eV": 0.0}, "structure": {"cell": {"a": 4.038, "c": 6.465}, "sites": [["Kr", "2a", 0, 0, 0], ["F", "4e", 0, 0, 0.2942]], "relaxed_in": "r²SCAN+rVV10", "starting_structure": "a measured one from the Crystallography Open Database"}, "ground_state": {"method": "r²SCAN+rVV10", "program": "dft", "energy_above_hull_meV_per_atom": 0, "magnetic_order": "none"}, "notes_on_the_results": {"notes": ["Electrons, whose edge lies at a point near k = (0, 0, 0.59): 3.56 mₑ in the ab plane and 0.50 along c, with a harmonic mean of 1.17. Their density-of-states mass, with all bands and valleys, is 2.69 mₑ. At the edge's own wavevector, the next band lies 6.84 eV higher. Among the states within 0.1 eV of the edge, that vertical distance falls to about 6.45 eV.", "Two bands meet at the valence top, to within 5 meV.", "The remaining notes are on the crystal's structure and ground state.", "Its volume ends 7% smaller than in the measured structure from which it began. The calculation leaves out thermal and zero-point expansion."], "on_the_method": {"known_error": "We have no test on crystals of molecules or on bands as narrow as its holes', whose masses depend strongly on the functional, and whose real carriers often hop as small polarons."}}, "run_times": {"this_property": ["r²SCAN+rVV10 single point with band energies, 6 runs (3 atoms, 200 k-points): from 5 s (bands at 102 k-points) to 7 s (bands at 320 k-points) on 4 vCPUs (AMD EPYC), summing to 37 s.", "BoltzTraP2, band interpolation and Boltzmann transport (3 atoms, 3 bands, 608 irreducible k-points): 12 s on 4 vCPUs (AMD EPYC).", "Together these used 3.3 vCPU-minutes."]}}